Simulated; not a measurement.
{"material": "amorphous Ti₀.₆Ca₀.₄O₁.₆ on monolayer WSe₂", "family": "amorphous insulators on monolayer channels", "design": {"channel": "WSe2", "host": "Ti", "guest": "Ca", "share": 0.4, "nitrogen": 0}, "what": "one cell of amorphous Ti₀.₆Ca₀.₄O₁.₆", "formula": "Ca16Ti24O64", "method": "Quenched from the melt with the learned potential PET-MAD, which also gave the vibrations, and relaxed with its cell in r²SCAN (our DFT code). The gap with vibrations is from one snapshot, so its difference from the gap at rest is noisy. A gap is at Γ. It passes over one filled level for every 20 anions, and up to as many empty ones that are spread over fewer than ten atoms. The optical permittivity is from r²SCAN in VASP.", "check_against_measurements": {"summary": "This method failed its check, against 20 barriers for holes by photoemission on MoS₂ and WS₂ of one or more layers. A change of insulator was 1.31 eV off (root mean square), where 0.5 was allowed and predicting no change gives 1.28. The values were 1.0 eV off, and the worst, one each of TiO₂ and ZnO, 2.5 eV. Three changes of channel on silica were 0.95 eV off, against 0.57. Six conduction edges by internal photoemission were from 0.4 eV too low to 1.4 eV too high. These figures are from before hydrogen was tethered to the anions in the melt. The channel's gap, which the barrier for electrons subtracts, is unchecked, as are the density, the permittivity and the bonds.", "properties": {}}, "caveats": ["By our own rule, a cell is partly crystallised if its cations' strongest Bragg peak is over half a perfect crystal's. Glassy ones have 0.15 to 0.4 of it, and some lie between.", "The hybrid's gaps of these glasses can miss those of real films by about 2 eV either way. Silica's is 9.9 eV against a measured 8.9 (Afanas'ev and Stesmans, 2000)."], "quench_ps": 14.1, "partly_crystallised": false, "density_g_cm3": 3.322, "optical_permittivity_zz": 3.965, "gap_ev": {"r2scan": 3.492, "hse06": 4.781, "dielectric_dependent_pbe0": 5.573, "dielectric_dependent_pbe0_with_vibrations": 5.343}, "cations": {"Ca": {"anions_around": 6.375, "median_bond_angstrom": 2.394}, "Ti": {"anions_around": 5.25, "median_bond_angstrom": 1.906}}, "largest_force_left_ev_angstrom": 0.041, "structure_from_learned_potential": {"lattice_angstrom": [[11.192, 0.0, 0.0], [0.0, 11.192, 0.0], [0.0, 0.0, 11.192]], "sites_fractional": [["O", 0.0669, 0.7288, 0.9633], ["Ca", 0.5166, 0.5683, 0.4957], ["Ti", 0.8192, 0.8579, 0.9606], ["O", 0.8201, 0.0205, 0.2384], ["Ca", 0.5415, 0.0966, 0.5082], ["O", 0.7901, 0.1048, 0.777], ["O", 0.0121, 0.2006, 0.6544], ["Ca", 0.2364, 0.2427, 0.3169], ["O", 0.951, 0.2621, 0.1168], ["O", 0.5408, 0.5566, 0.0822], ["Ti", 0.512, 0.2946, 0.2821], ["O", 0.4385, 0.8752, 0.4189], ["O", 0.0548, 0.478, 0.9916], ["O", 0.1779, 0.8253, 0.4759], ["Ti", 0.6968, 0.651, 0.8142], ["Ti", 0.9208, 0.8155, 0.244], ["O", 0.2726, 0.1227, 0.1346], ["O", 0.0451, 0.9762, 0.739], ["Ti", 0.9699, 0.6075, 0.9068], ["O", 0.0931, 0.477, 0.6462], ["O", 0.6174, 0.4222, 0.5946], ["Ca", 0.3964, 0.8969, 0.8577], ["O", 0.1537, 0.4058, 0.2173], ["Ti", 0.1059, 0.8679, 0.8618], ["O", 0.3721, 0.062, 0.6306], ["O", 0.7522, 0.2913, 0.9545], ["O", 0.5209, 0.6623, 0.3055], ["O", 0.3212, 0.2869, 0.7383], ["O", 0.2288, 0.831, 0.7572], ["O", 0.2334, 0.3062, 0.9754], ["Ti", 0.9022, 0.3597, 0.004], ["Ti", 0.4338, 0.6322, 0.9559], ["Ti", 0.6736, 0.9755, 0.1666], ["O", 0.5108, 0.319, 0.9635], ["O", 0.7732, 0.7712, 0.3509], ["O", 0.996, 0.6793, 0.2425], ["O", 0.5698, 0.8545, 0.1981], ["Ti", 0.9666, 0.2729, 0.5021], ["O", 0.0071, 0.6608, 0.7571], ["Ca", 0.1952, 0.7511, 0.1205], ["Ti", 0.356, 0.2184, 0.0354], ["O", 0.2605, 0.8673, 0.2697], ["O", 0.6453, 0.9819, 0.3672], ["O", 0.5601, 0.2258, 0.728], ["O", 0.0462, 0.9144, 0.1919], ["Ti", 0.3128, 0.7577, 0.4113], ["Ca", 0.4745, 0.4151, 0.7673], ["O", 0.1914, 0.9473, 0.9617], ["Ti", 0.776, 0.671, 0.4906], ["Ti", 0.5866, 0.8227, 0.3717], ["Ca", 0.6196, 0.1353, 0.9284], ["O", 0.9311, 0.6107, 0.5094], ["Ti", 0.4152, 0.1588, 0.7498], ["Ti", 0.9466, 0.5304, 0.661], ["O", 0.6227, 0.743, 0.5159], ["Ca", 0.0314, 0.5037, 0.3506], ["O", 0.8182, 0.6727, 0.9339], ["O", 0.5632, 0.9886, 0.7602], ["Ti", 0.4197, 0.5575, 0.2292], ["Ti", 0.7123, 0.9665, 0.7211], ["O", 0.808, 0.8039, 0.1212], ["O", 0.8564, 0.3776, 0.5964], ["O", 0.4542, 0.4393, 0.3449], ["O", 0.7624, 0.6229, 0.665], ["Ti", 0.6356, 0.4053, 0.0217], ["Ca", 0.1924, 0.9855, 0.604], ["O", 0.6472, 0.4971, 0.8607], ["O", 0.3103, 0.5539, 0.0813], ["Ca", 0.2191, 0.6432, 0.6893], ["O", 0.6479, 0.2676, 0.4023], ["O", 0.0065, 0.2058, 0.8944], ["Ti", 0.822, 0.9954, 0.4123], ["Ca", 0.4078, 0.9994, 0.2375], ["Ti", 0.957, 0.1073, 0.7787], ["Ca", 0.1314, 0.3304, 0.784], ["Ca", 0.8009, 0.234, 0.2491], ["Ca", 0.7407, 0.3369, 0.7536], ["O", 0.3699, 0.7655, 0.0056], ["O", 0.4301, 0.1724, 0.3547], ["O", 0.8877, 0.139, 0.4348], ["O", 0.703, 0.9666, 0.9978], ["Ca", 0.7103, 0.627, 0.1883], ["O", 0.748, 0.9767, 0.5639], ["O", 0.3456, 0.6588, 0.5338], ["Ti", 0.1952, 0.4368, 0.0727], ["O", 0.5511, 0.7135, 0.8527], ["O", 0.7623, 0.832, 0.7992], ["O", 0.3529, 0.5644, 0.8323], ["O", 0.6364, 0.3478, 0.1775], ["Ca", 0.0675, 0.0831, 0.0614], ["O", 0.9562, 0.8979, 0.4015], ["O", 0.4073, 0.1051, 0.914], ["O", 0.9095, 0.4595, 0.8216], ["O", 0.1004, 0.3236, 0.4458], ["Ti", 0.1257, 0.9279, 0.3456], ["O", 0.7134, 0.544, 0.4064], ["O", 0.876, 0.3669, 0.3803], ["Ti", 0.7281, 0.3919, 0.4765], ["O", 0.1646, 0.0672, 0.4011], ["O", 0.3914, 0.321, 0.1653], ["O", 0.5784, 0.1039, 0.1497], ["O", 0.2888, 0.634, 0.2941], ["O", 0.9465, 0.9494, 0.9388], ["O", 0.811, 0.4727, 0.0762]]}, "structure_after_r2scan": {"lattice_angstrom": [[11.006, 0.027, 0.275], [0.027, 11.362, 0.213], [0.275, 0.213, 11.26]], "sites_fractional": [["O", 0.0616, 0.7354, 0.9484], ["Ca", 0.5081, 0.5583, 0.4969], ["Ti", 0.8267, 0.8599, 0.9542], ["O", 0.8146, 0.0345, 0.236], ["Ca", 0.5496, 0.1015, 0.5056], ["O", 0.796, 0.103, 0.7797], ["O", 0.0042, 0.2091, 0.6537], ["Ca", 0.2301, 0.2357, 0.3122], ["O", 0.9521, 0.2643, 0.1039], ["O", 0.5363, 0.5527, 0.0929], ["Ti", 0.506, 0.2966, 0.2871], ["O", 0.4227, 0.8721, 0.4242], ["O", 0.0502, 0.4879, 0.9891], ["O", 0.1692, 0.8104, 0.4731], ["Ti", 0.6968, 0.6547, 0.8147], ["Ti", 0.9228, 0.81, 0.2439], ["O", 0.2641, 0.1252, 0.1366], ["O", 0.0749, 0.9887, 0.7274], ["Ti", 0.9682, 0.6123, 0.8998], ["O", 0.0991, 0.4843, 0.6383], ["O", 0.6181, 0.4256, 0.6014], ["Ca", 0.4023, 0.8987, 0.867], ["O", 0.1402, 0.397, 0.2117], ["Ti", 0.1156, 0.8772, 0.8541], ["O", 0.3864, 0.0684, 0.6352], ["O", 0.753, 0.2969, 0.9531], ["O", 0.4795, 0.6677, 0.3165], ["O", 0.327, 0.2932, 0.7331], ["O", 0.2447, 0.8287, 0.7568], ["O", 0.2383, 0.3161, 0.9752], ["Ti", 0.899, 0.3684, 0.9999], ["Ti", 0.4352, 0.6303, 0.9641], ["Ti", 0.6721, 0.9732, 0.1681], ["O", 0.5083, 0.321, 0.9703], ["O", 0.7735, 0.7619, 0.3453], ["O", 0.0078, 0.6807, 0.2398], ["O", 0.5824, 0.8393, 0.2044], ["Ti", 0.9656, 0.2748, 0.4998], ["O", 0.0059, 0.6614, 0.7473], ["Ca", 0.1845, 0.7567, 0.11], ["Ti", 0.3559, 0.2239, 0.0389], ["O", 0.261, 0.8455, 0.264], ["O", 0.64, 0.9745, 0.3667], ["O", 0.567, 0.2304, 0.7412], ["O", 0.0488, 0.9139, 0.1907], ["Ti", 0.3083, 0.7377, 0.4073], ["Ca", 0.4748, 0.416, 0.7794], ["O", 0.1987, 0.9434, 0.9593], ["Ti", 0.7699, 0.6655, 0.4837], ["Ti", 0.5746, 0.8231, 0.3764], ["Ca", 0.6215, 0.1351, 0.9316], ["O", 0.9288, 0.6094, 0.5021], ["Ti", 0.4189, 0.1644, 0.7531], ["Ti", 0.9491, 0.535, 0.6547], ["O", 0.6133, 0.7343, 0.5133], ["Ca", 0.0571, 0.5129, 0.3587], ["O", 0.8131, 0.6747, 0.9355], ["O", 0.5683, 0.994, 0.7762], ["Ti", 0.3987, 0.5532, 0.2397], ["Ti", 0.717, 0.9747, 0.7217], ["O", 0.8237, 0.8051, 0.1165], ["O", 0.8593, 0.3848, 0.5941], ["O", 0.4479, 0.4379, 0.3495], ["O", 0.7609, 0.6279, 0.6645], ["Ti", 0.6332, 0.4053, 0.0263], ["Ca", 0.2305, 0.9627, 0.5902], ["O", 0.6436, 0.5029, 0.8672], ["O", 0.3005, 0.5575, 0.0926], ["Ca", 0.2228, 0.6418, 0.7037], ["O", 0.6468, 0.2739, 0.4086], ["O", 0.0215, 0.1975, 0.8869], ["Ti", 0.8223, 0.004, 0.4061], ["Ca", 0.392, 0.0009, 0.249], ["Ti", 0.968, 0.1047, 0.7781], ["Ca", 0.1322, 0.3288, 0.7696], ["Ca", 0.81, 0.2453, 0.2518], ["Ca", 0.7445, 0.3418, 0.7549], ["O", 0.3718, 0.7621, 0.0121], ["O", 0.4303, 0.1691, 0.3576], ["O", 0.8976, 0.1417, 0.4263], ["O", 0.7107, 0.9648, 0.9996], ["Ca", 0.7029, 0.6398, 0.1793], ["O", 0.738, 0.9949, 0.56], ["O", 0.3401, 0.6534, 0.5402], ["Ti", 0.1885, 0.4403, 0.0702], ["O", 0.5511, 0.7194, 0.8559], ["O", 0.7716, 0.8386, 0.7959], ["O", 0.3529, 0.5642, 0.8471], ["O", 0.6333, 0.325, 0.1749], ["Ca", 0.0694, 0.083, 0.0577], ["O", 0.9483, 0.8984, 0.3979], ["O", 0.4026, 0.1143, 0.9173], ["O", 0.911, 0.4623, 0.8215], ["O", 0.1075, 0.3212, 0.4482], ["Ti", 0.1272, 0.9137, 0.3443], ["O", 0.7056, 0.5428, 0.4015], ["O", 0.8805, 0.3712, 0.3808], ["Ti", 0.7283, 0.3949, 0.4777], ["O", 0.1883, 0.0452, 0.3891], ["O", 0.3854, 0.3182, 0.1747], ["O", 0.5612, 0.0828, 0.1401], ["O", 0.2576, 0.6056, 0.3163], ["O", 0.9536, 0.9566, 0.9234], ["O", 0.8004, 0.4712, 0.079]]}, "run_times": ["r²SCAN and HSE06 on the channel in our DFT code, 2 runs (3 to 12 atoms): 24 to 45 s each on 16 vCPUs (AMD EPYC, Intel Xeon).", "melt, quench and vibrations of the glass with PET-MAD, 6 runs (104 atoms): 1,650 to 1,858 s each on 4 vCPUs (AMD EPYC).", "r²SCAN relaxation of the glass in our DFT code, 6 runs (104 atoms): 216 to 1,390 s each on 16 vCPUs (AMD EPYC, Intel Xeon).", "levels of the glass in our DFT code, once with HSE06 and twice with dielectric-dependent PBE0, 6 runs (104 atoms): 281 to 527 s each on 16 vCPUs (AMD EPYC, Intel Xeon).", "melt and quench of the film with PET-MAD, 16 runs (142 atoms): 1,912 to 2,545 s each on 4 vCPUs (AMD EPYC).", "relaxation of the sheet on the film with PET-MAD and D3, 16 runs (178 atoms): 501 to 804 s each on 4 vCPUs (AMD EPYC).", "r²SCAN+rVV10 relaxation of the stack in our DFT code, 16 runs (178 atoms): 92 to 715 s each on 16 vCPUs (AMD EPYC, Intel Xeon)."]}